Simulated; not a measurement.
{"material": "AlN with Sc on 50% of the cation sites, with the dopants filling adjacent basal planes in turn, stress-free", "series": ["AlN with 24 Sc on cation sites, in a cell of 48 formula units, stress-free: the dopants' arrangement changes", "AlN with n Sc on cation sites, in a cell of 48 formula units, with the dopants filling adjacent basal planes in turn, stress-free: the number n changes"], "method": "Plane-wave PAW DFT in our DFT code, with static nuclei, in a neutral periodic cell of 48 formula units, Al24Sc24N48. Structures were searched with the learned potential PET-MAD, which also proposed the steps, and relaxed on r²SCAN+rVV10's forces at the k-point (¼, ¼, ¼). Values in r²SCAN, PBEsol and LDA are each relaxed again in that functional, on its own lattice, and HSE06's are single points on the r²SCAN+rVV10 structures. Energies, gaps and charges are taken on four k-points that include Γ, after a search for lower electronic states, which also tries spin in the main method, and in the others if the gap is narrow. A gap is between the last filled and the first empty level there, a defect's included. The smooth cutoff is centred at 570 eV, or 510 eV in HSE06. The cell's size and c/a are free, and it keeps its hexagonal shape. Coordinations are Hoppe's effective ones, with their weighted bond lengths. The dopants' and vacancies' sites aren't searched again in the reversed state, so it can differ in energy. Uniform reversal is a climbing elastic band on which the columns of atoms along c are held in step. The atoms are otherwise free. A barrier is its top over the starting state. That top wasn't tested for a second unstable direction, so a lower way may lie beside it. The polarisation is half the charge that a reversal moves along c, by Berry phases. Those phases, and the images' and the reversed state's energies, are at (¼, ¼, ¼). The steepest slope is the field along c at which the band's own path would run downhill throughout. Nothing is relaxed in a field, so it only estimates the intrinsic coercive field. Real films switch by nuclei and moving walls, at lower fields. The free path holds no atoms, and its barrier depends on the cell's size. It was searched with PET-MAD, on which its way between the saddles rests. The other methods have only the saddle that is highest in the main one.", "known_errors": ["The checks against measurements give mean differences, for r²SCAN+rVV10 unless another method is named. Our marks were set beforehand. A value's is in brackets, and changes between compositions or stresses have to be within 50% of their size, with 80% going the right way.", "The polarisation, against the remanent one of AlScN, AlBN, AlYN, AlGdN, GaScN and ZnMgO films: 7% off on 15 values (mark 10%); the changes are 37% off; 6 of 6 go the right way. This met our marks.", "The steepest slope of a uniform reversal's energy against its polarisation, in stress-free cells, against alloy films' coercive fields: 4.0 times as large on 9 values (mark 50%). This missed our marks. In clamped AlScN it's 6 times. Films switch by nuclei and moving walls.", "That slope's relative changes, against those of coercive fields: the changes are 39% off; 12 of 14 go the right way. This met our marks.", "Barriers have no measured values. Other dopants weren't checked, nor the effects of vacancies.", "VASP's r²SCAN+rVV10 differs by 1% on 6 barriers (of 228 meV per formula unit on average).", "In undoped crystals, on 24 barriers (of 409 meV per formula unit on average), the differences from the RPA are 3% for r²SCAN+rVV10, 4% for r²SCAN, 8% for PBEsol, 4% for LDA and 2% for HSE06.", "The free path is searched twice, the second time harder, and the lower sound one is kept. ", "Our DFT code warns that the Berry phases' mesh is coarse, but 2×2×4 k-points changed 7 polarisations by 0.2% at most.", "Another quasi-random arrangement of the dopants changed 12 uniform barriers by 4% on average, and 19 meV per formula unit at most."], "doubts": ["Some of these results are doubtful; see the notes after them."], "starting_state": {"r²SCAN+rVV10": {"a_A": 3.301, "c_A": 5.206, "c_over_a": 1.577, "mean_u": 0.3861, "least_and_most_buckling_of_a_column_A": [0.59, 0.59], "volume_per_cation_site_A3": 24.56, "by_element": {"Sc": {"coordination": 3.9, "bond_A": 2.047, "bader_charge_e": 1.85}, "Al": {"coordination": 3.9, "bond_A": 1.944, "bader_charge_e": 2.48}, "N": {"coordination": 3.9, "bond_A": 1.992, "bader_charge_e": -2.17}}}, "gap_eV": {"r²SCAN+rVV10": 3.48, "HSE06": 4.39}}, "uniform_reversal": {"by the layered hexagonal structure": {"motion": "Each buckled layer flattens, and buckles the other way.", "barrier_meV_per_formula_unit": {"r²SCAN+rVV10": 35.7, "r²SCAN": 42.2, "PBEsol": 20.2, "LDA": 15.8, "HSE06": 37.1}, "polarisation_uC_per_cm2": {"r²SCAN+rVV10": 112.4, "r²SCAN": 112.4, "PBEsol": 110.1, "LDA": 111.5}, "steepest_slope_as_a_field_there_and_back_MV_per_cm": {"r²SCAN+rVV10": [10.2, 10.1], "r²SCAN": [9.6, 9.6], "PBEsol": [10.4, 10.3], "LDA": [11.6, 11.5]}, "reversed_state's_energy_meV_per_formula_unit": {"r²SCAN+rVV10": 0.0, "r²SCAN": 0.0, "PBEsol": 0.0, "LDA": 0.0}, "r²SCAN+rVV10": {"note": "A structure on the way lies below both polar states, so they're only metastable against it.", "anions'_mean_travel_against_the_cations_A": 1.186, "effective_charge_of_an_anion_over_that_travel_e": -2.9, "images": {"charge_switched_uC_per_cm2": [0.0, 8.1, 18.6, 30.2, 42.1, 75.9, 112.7, 149.1, 182.7, 194.4, 205.9, 216.5, 224.7], "energy_meV_per_formula_unit": [0.0, 7.1, 20.7, 31.6, 35.5, 8.5, -33.7, 8.9, 35.4, 31.7, 20.9, 7.1, 0.0], "largest_force_left_eV_per_A": 0.05}}, "top": {"r²SCAN+rVV10": {"a_A": 3.431, "c_A": 4.689, "c_over_a": 1.366, "mean_u": 0.4336, "least_and_most_buckling_of_a_column_A": [0.31, 0.31], "volume_per_cation_site_A3": 23.91, "by_element": {"Sc": {"coordination": 4.0, "bond_A": 2.048, "bader_charge_e": 1.87}, "Al": {"coordination": 4.1, "bond_A": 1.973, "bader_charge_e": 2.49}, "N": {"coordination": 4.0, "bond_A": 2.009, "bader_charge_e": -2.18}}}, "gap_eV": {"r²SCAN+rVV10": 3.17, "HSE06": 4.0}}}}, "lowest_free_path_found": {"search": "PET-MAD relaxed 10 paths, towards 1 reversed state. The one that was kept, by its r²SCAN+rVV10 top, began as the route by the layered hexagonal structure, taken as a moving front. It has 2 high summits in PET-MAD, of which r²SCAN+rVV10 refined 1.", "barrier_meV_per_formula_unit": {"r²SCAN+rVV10": 35.4, "r²SCAN": 41.9, "PBEsol": 20.1, "LDA": 15.6, "HSE06": 36.8}, "note": "Its columns are in step at its top, as at a saddle of uniform reversal, though a single atom can lead the motion there.", "PET-MAD": {"deepest_well_on_the_way_under_both_polar_states_meV_per_formula_unit": 36}, "r²SCAN+rVV10": {"barrier_eV_per_cell": 1.7, "columns_at_the_top": {"under a fifth of the way": 0, "on their way": 24, "over four fifths of the way": 0}}, "top": {"r²SCAN+rVV10": {"a_A": 3.43, "c_A": 4.695, "c_over_a": 1.369, "mean_u": 0.567, "least_and_most_buckling_of_a_column_A": [-0.32, -0.31], "volume_per_cation_site_A3": 23.92, "by_element": {"Sc": {"coordination": 4.0, "bond_A": 2.047, "bader_charge_e": 1.87}, "Al": {"coordination": 4.1, "bond_A": 1.972, "bader_charge_e": 2.49}, "N": {"coordination": 4.0, "bond_A": 2.009, "bader_charge_e": -2.18}}}, "gap_eV": {"r²SCAN+rVV10": 3.17, "HSE06": 3.99}}}, "changes": {"from": "AlN with Sc on 50% of the cation sites, stress-free", "the barrier to uniform reversal by the layered hexagonal structure, in meV per formula unit": {"r²SCAN+rVV10": 18.6, "r²SCAN": 17.3, "HSE06": 20.6, "methods_agree_on_the_sign": "yes among these, but the wurtzite phase isn't kept in PBEsol and LDA", "note": "The other case's record lists a doubt on this."}, "the barrier on the lowest free path found, in meV per formula unit": {"r²SCAN+rVV10": 22.6, "HSE06": 24.6, "methods_agree_on_the_sign": "yes among these, but the wurtzite phase isn't kept in PBEsol and LDA, and there is no value in r²SCAN", "note": "In the other case the free path's top may not be its true saddle. Its record lists a further doubt on this."}, "the polarisation that reverses by the layered hexagonal structure, in μC/cm²": {"r²SCAN+rVV10": 33.1, "r²SCAN": 26.5, "methods_agree_on_the_sign": "yes among these, but the wurtzite phase isn't kept in PBEsol and LDA", "note": "The other case's record lists a doubt on this."}}, "r²SCAN+rVV10_structure_at_the_top_by_the_layered_hexagonal_structure": {"cell_A": [[10.294, 0.0, 0.0], [0.0, 11.887, 0.0], [0.0, 0.0, 9.378]], "fractional_positions": {"Sc": "0.0000 0.0000 0.9707; 0.1667 0.2500 0.9707; 0.0000 0.1667 0.2458; 0.1666 0.4167 0.2458; 0.0000 0.5000 0.9707; 0.1667 0.7500 0.9707; 0.0000 0.6667 0.2458; 0.1666 0.9167 0.2458; 0.3333 0.0000 0.9707; 0.5000 0.2500 0.9707; 0.3333 0.1667 0.2458; 0.5000 0.4167 0.2458; 0.3333 0.5000 0.9707; 0.5000 0.7500 0.9707; 0.3333 0.6667 0.2458; 0.5000 0.9167 0.2458; 0.6667 0.0000 0.9707; 0.8333 0.2500 0.9707; 0.6666 0.1667 0.2458; 0.8333 0.4167 0.2458; 0.6667 0.5000 0.9707; 0.8333 0.7500 0.9707; 0.6666 0.6667 0.2458; 0.8333 0.9167 0.2458", "Al": "0.0000 0.0000 0.5049; 0.1667 0.2500 0.5049; 0.0000 0.1667 0.7311; 0.1667 0.4167 0.7311; 0.0000 0.5000 0.5049; 0.1667 0.7500 0.5049; 0.0000 0.6667 0.7311; 0.1667 0.9167 0.7311; 0.3334 0.0000 0.5049; 0.5000 0.2500 0.5049; 0.3333 0.1667 0.7311; 0.5000 0.4167 0.7311; 0.3334 0.5000 0.5049; 0.5000 0.7500 0.5049; 0.3333 0.6667 0.7311; 0.5000 0.9167 0.7311; 0.6667 0.0000 0.5049; 0.8334 0.2500 0.5049; 0.6667 0.1667 0.7311; 0.8333 0.4167 0.7311; 0.6667 0.5000 0.5049; 0.8334 0.7500 0.5049; 0.6667 0.6667 0.7311; 0.8333 0.9167 0.7311", "N": "0.0000 0.0000 0.2027; 0.1666 0.2500 0.2027; 0.0000 0.1667 0.4763; 0.1667 0.4167 0.4763; 0.0000 0.0000 0.7061; 0.1667 0.2500 0.7061; 0.0000 0.1667 0.9345; 0.1666 0.4167 0.9345; 0.0000 0.5000 0.2027; 0.1666 0.7500 0.2027; 0.0000 0.6667 0.4763; 0.1667 0.9167 0.4763; 0.0000 0.5000 0.7061; 0.1667 0.7500 0.7061; 0.0000 0.6667 0.9345; 0.1666 0.9167 0.9345; 0.3333 0.0000 0.2027; 0.5000 0.2500 0.2027; 0.3334 0.1667 0.4763; 0.5000 0.4167 0.4763; 0.3333 0.0000 0.7061; 0.5000 0.2500 0.7061; 0.3333 0.1667 0.9345; 0.5000 0.4167 0.9345; 0.3333 0.5000 0.2027; 0.5000 0.7500 0.2027; 0.3334 0.6667 0.4763; 0.5000 0.9167 0.4763; 0.3333 0.5000 0.7061; 0.5000 0.7500 0.7061; 0.3333 0.6667 0.9345; 0.5000 0.9167 0.9345; 0.6666 0.0000 0.2027; 0.8333 0.2500 0.2027; 0.6667 0.1667 0.4763; 0.8334 0.4167 0.4763; 0.6667 0.0000 0.7061; 0.8333 0.2500 0.7061; 0.6666 0.1667 0.9345; 0.8333 0.4167 0.9345; 0.6666 0.5000 0.2027; 0.8333 0.7500 0.2027; 0.6667 0.6667 0.4763; 0.8334 0.9167 0.4763; 0.6667 0.5000 0.7061; 0.8333 0.7500 0.7061; 0.6666 0.6667 0.9345; 0.8333 0.9167 0.9345"}}, "notes_on_the_results": {"doubts": ["In PET-MAD the free path passes through a structure 36 meV per formula unit below both polar states. The barrier that is given counts from the start, and the climb out of that structure is larger."]}, "run_times": ["one route's r²SCAN+rVV10 relaxations and elastic bands in our DFT code, with starts and steps from PET-MAD (96 atoms): 2,191 s on 8 vCPUs (Intel Xeon).", "a search for paths with PET-MAD, and its r²SCAN+rVV10 saddles in our DFT code, 2 runs (96 atoms): 2,407 to 5,519 s each on 16 vCPUs (AMD EPYC).", "r²SCAN+rVV10 single points in our DFT code, with a search for lower electronic states and Bader charges (96 atoms): 348 s on 16 vCPUs (AMD EPYC).", "the phases, bands and saddle relaxed again in r²SCAN, in our DFT code, with steps from PET-MAD (96 atoms): 716 s on 8 vCPUs (Intel Xeon).", "r²SCAN single points in our DFT code, with a search for lower electronic states (96 atoms): 469 s on 16 vCPUs (Intel Xeon).", "the phases, bands and saddle relaxed again in PBEsol, in our DFT code, with steps from PET-MAD (96 atoms): 478 s on 8 vCPUs (AMD EPYC).", "PBEsol single points in our DFT code, with a search for lower electronic states (96 atoms): 63 s on 16 vCPUs (Intel Xeon).", "the phases, bands and saddle relaxed again in LDA, in our DFT code, with steps from PET-MAD (96 atoms): 398 s on 8 vCPUs (AMD EPYC).", "LDA single points in our DFT code, with a search for lower electronic states (96 atoms): 177 s on 16 vCPUs (AMD EPYC 9755).", "HSE06 single points in our DFT code, with a search for lower electronic states (96 atoms): 1,609 s on 16 vCPUs (Intel Xeon).", "r²SCAN+rVV10 single points in our DFT code, with a search for lower electronic states and Berry phases (96 atoms): 287 s on 16 vCPUs (Intel Xeon 6975P-C).", "r²SCAN single points in our DFT code, with a search for lower electronic states and Berry phases (96 atoms): 1,414 s on 16 vCPUs (Intel Xeon).", "PBEsol single points in our DFT code, with a search for lower electronic states and Berry phases (96 atoms): 60 s on 16 vCPUs (AMD EPYC).", "LDA single points in our DFT code, with a search for lower electronic states and Berry phases (96 atoms): 77 s on 16 vCPUs (Intel Xeon)."]}